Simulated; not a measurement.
{"series": "Ions by the loss of NMe2 from GaCl₃₋ₙ(NMe2)ₙ, in the gas", "what_changes": "the number of Cl ligands that NMe2 replaces, n", "about": "These values are gathered from the members' own records, and the series may have further members that aren't given here. A pair of members is compared in the methods that have both. The methods disagree on it if two put it in opposite orders, each by more than any stated margin, and it's otherwise too close to tell if one is within that margin. Signs are counted likewise. A percentage is null where the mean size is within the margin. Agreement between methods doesn't show that they're right.", "quantities": [{"quantity": "the threshold at 0 K of dissociative attachment, with the electron on what is lost, in eV", "methods_and_checks": ["A threshold is the least energy that an electron has to bring for the parts at rest, with no barrier or resonance calculated, and a negative one means that the step gives out energy. Single points in PySCF, in a triple-zeta basis with diffuse functions (quadruple zeta for CCSD(T)), on ωB97X-D3(BJ) structures, with a shared spin–orbit shift and, unless the value is vertical, zero-point energy. A member may never have been made. Each ion has the lowest form that any start reached. Other isomers weren't searched for, and may lie lower. Thresholds of attachment aren't checked against measurements."], "members": [{"member": "e⁻ + GaCl2(NMe2) → GaCl2 + NMe2⁻", "ωB97M-V": 2.66, "PBE0-D3(BJ)": 2.6, "r²SCAN-D4": 2.5, "B2GP-PLYP-D3(BJ)": 2.78, "CCSD(T)": 2.82}, {"member": "e⁻ + GaCl(NMe2)2 → GaCl(NMe2) + NMe2⁻", "ωB97M-V": 2.63, "PBE0-D3(BJ)": 2.55, "r²SCAN-D4": 2.42, "B2GP-PLYP-D3(BJ)": 2.7}, {"member": "e⁻ + Ga(NMe2)3 → Ga(NMe2)2 + NMe2⁻", "ωB97M-V": 2.71, "PBE0-D3(BJ)": 2.6, "r²SCAN-D4": 2.44, "B2GP-PLYP-D3(BJ)": 2.75}], "agreement": {"margin": 0.05, "all methods": {"on_each_member's_sign": {"agree": 3, "disagree": 0}, "on_each_pair's_order": {"agree": 0, "disagree": 0, "too_close_to_tell": 3}}, "PBE0-D3(BJ) against ωB97M-V": {"on_each_member's_sign": {"agree": 3, "disagree": 0}, "on_each_pair's_order": {"agree": 0, "disagree": 0, "too_close_to_tell": 3}, "mean_difference": -0.0833, "mean_absolute_difference_as_percent_of_the_mean_size": 3.1, "mean_absolute_difference_in_changes_between_members_as_percent_of_their_mean_size": 62.5}, "r²SCAN-D4 against ωB97M-V": {"on_each_member's_sign": {"agree": 3, "disagree": 0}, "on_each_pair's_order": {"agree": 0, "disagree": 0, "too_close_to_tell": 3}, "mean_difference": -0.213, "mean_absolute_difference_as_percent_of_the_mean_size": 8.0, "mean_absolute_difference_in_changes_between_members_as_percent_of_their_mean_size": 137.5}, "B2GP-PLYP-D3(BJ) against ωB97M-V": {"on_each_member's_sign": {"agree": 3, "disagree": 0}, "on_each_pair's_order": {"agree": 0, "disagree": 0, "too_close_to_tell": 3}, "mean_difference": 0.0767, "mean_absolute_difference_as_percent_of_the_mean_size": 2.9, "mean_absolute_difference_in_changes_between_members_as_percent_of_their_mean_size": 100.0}}}, {"quantity": "the threshold at 0 K of dissociative ionisation, in eV", "methods_and_checks": ["A threshold is the least energy that an electron has to bring for the parts at rest, with no barrier or resonance calculated, and a negative one means that the step gives out energy. Single points in PySCF, in a triple-zeta basis with diffuse functions (quadruple zeta for CCSD(T)), on ωB97X-D3(BJ) structures, with a shared spin–orbit shift and, unless the value is vertical, zero-point energy. A member may never have been made. Each ion has the lowest form that any start reached. Other isomers weren't searched for, and may lie lower. The check that follows covers only the members that are marked as within it. On 16 measured thresholds of dissociative ionisation (of halomethanes, three hydrides and three carbonyls), ωB97M-V is off by a mean of 0.25 eV (2.1%), which passes the limit of 3% that was set beforehand, as do its trends."], "members": [{"member": "e⁻ + GaCl2(NMe2) → GaCl2⁺ + NMe2 + 2 e⁻", "ωB97M-V": 11.26, "PBE0-D3(BJ)": 11.18, "r²SCAN-D4": 11.17, "B2GP-PLYP-D3(BJ)": 11.35, "CCSD(T)": 11.45}, {"member": "e⁻ + GaCl(NMe2)2 → GaCl(NMe2)⁺ + NMe2 + 2 e⁻", "note": "In ωB97M-V the form found of GaCl(NMe2)⁺ lies 0.72 eV above GaCl and NMe2⁺ (rearranged), so it's at best metastable, and a loose complex of those would be lower.", "ωB97M-V": 10.31, "PBE0-D3(BJ)": 10.19, "r²SCAN-D4": 10.15, "B2GP-PLYP-D3(BJ)": 10.33}, {"member": "e⁻ + Ga(NMe2)3 → Ga(NMe2)2⁺ + NMe2 + 2 e⁻", "ωB97M-V": 9.37, "PBE0-D3(BJ)": 9.23, "r²SCAN-D4": 9.17, "B2GP-PLYP-D3(BJ)": 9.35}], "agreement": {"margin": 0.05, "all methods": {"on_each_member's_sign": {"agree": 3, "disagree": 0}, "on_each_pair's_order": {"agree": 3, "disagree": 0}}, "PBE0-D3(BJ) against ωB97M-V": {"on_each_member's_sign": {"agree": 3, "disagree": 0}, "on_each_pair's_order": {"agree": 3, "disagree": 0}, "mean_difference": -0.113, "mean_absolute_difference_as_percent_of_the_mean_size": 1.1, "mean_absolute_difference_in_changes_between_members_as_percent_of_their_mean_size": 3.2}, "r²SCAN-D4 against ωB97M-V": {"on_each_member's_sign": {"agree": 3, "disagree": 0}, "on_each_pair's_order": {"agree": 3, "disagree": 0}, "mean_difference": -0.15, "mean_absolute_difference_as_percent_of_the_mean_size": 1.5, "mean_absolute_difference_in_changes_between_members_as_percent_of_their_mean_size": 5.8}, "B2GP-PLYP-D3(BJ) against ωB97M-V": {"on_each_member's_sign": {"agree": 3, "disagree": 0}, "on_each_pair's_order": {"agree": 3, "disagree": 0}, "mean_difference": 0.03, "mean_absolute_difference_as_percent_of_the_mean_size": 0.4, "mean_absolute_difference_in_changes_between_members_as_percent_of_their_mean_size": 5.8}}}, {"quantity": "the threshold at 0 K of dissociative attachment, with the electron on what remains, in eV", "methods_and_checks": ["A threshold is the least energy that an electron has to bring for the parts at rest, with no barrier or resonance calculated, and a negative one means that the step gives out energy. Single points in PySCF, in a triple-zeta basis with diffuse functions (quadruple zeta for CCSD(T)), on ωB97X-D3(BJ) structures, with a shared spin–orbit shift and, unless the value is vertical, zero-point energy. A member may never have been made. Each ion has the lowest form that any start reached. Other isomers weren't searched for, and may lie lower. Thresholds of attachment aren't checked against measurements."], "members": [{"member": "e⁻ + GaCl2(NMe2) → GaCl2⁻ + NMe2", "ωB97M-V": 0.02, "PBE0-D3(BJ)": 0.02, "r²SCAN-D4": -0.05, "B2GP-PLYP-D3(BJ)": 0.21, "CCSD(T)": 0.24}, {"member": "e⁻ + GaCl(NMe2)2 → GaCl(NMe2)⁻ + NMe2", "ωB97M-V": 0.69, "PBE0-D3(BJ)": 0.68, "r²SCAN-D4": 0.55, "B2GP-PLYP-D3(BJ)": 0.86}, {"member": "e⁻ + Ga(NMe2)3 → Ga(NMe2)2⁻ + NMe2", "ωB97M-V": 1.49, "PBE0-D3(BJ)": 1.44, "r²SCAN-D4": 1.28, "B2GP-PLYP-D3(BJ)": 1.64}], "agreement": {"margin": 0.05, "all methods": {"on_each_member's_sign": {"agree": 2, "disagree": 0, "too_close_to_tell": 1}, "on_each_pair's_order": {"agree": 3, "disagree": 0}}, "PBE0-D3(BJ) against ωB97M-V": {"on_each_member's_sign": {"agree": 2, "disagree": 0, "too_close_to_tell": 1}, "on_each_pair's_order": {"agree": 3, "disagree": 0}, "mean_difference": -0.02, "mean_absolute_difference_as_percent_of_the_mean_size": 2.7, "mean_absolute_difference_in_changes_between_members_as_percent_of_their_mean_size": 3.4}, "r²SCAN-D4 against ωB97M-V": {"on_each_member's_sign": {"agree": 2, "disagree": 0, "too_close_to_tell": 1}, "on_each_pair's_order": {"agree": 3, "disagree": 0}, "mean_difference": -0.14, "mean_absolute_difference_as_percent_of_the_mean_size": 19.1, "mean_absolute_difference_in_changes_between_members_as_percent_of_their_mean_size": 9.5}, "B2GP-PLYP-D3(BJ) against ωB97M-V": {"on_each_member's_sign": {"agree": 2, "disagree": 0, "too_close_to_tell": 1}, "on_each_pair's_order": {"agree": 3, "disagree": 0}, "mean_difference": 0.17, "mean_absolute_difference_as_percent_of_the_mean_size": 23.2, "mean_absolute_difference_in_changes_between_members_as_percent_of_their_mean_size": 2.7}}}]}